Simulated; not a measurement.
{"formula": "Li4OsTcO6", "space_group": "C2", "property": "a calculation that gave no result", "of": {"calculation": "magnetocrystalline anisotropy", "settings": {"functional": "r2SCAN", "self-consistent": false}}, "method": {"name": "magnetocrystalline anisotropy, for the crystal as relaxed in r²SCAN", "program": "dft"}, "notes": ["The remaining notes are on the crystal's structure and ground state.", "The magnetic orders were compared without spin–orbit coupling, which is strong on Os, and can change which is lowest.", "r²SCAN can choose the wrong magnetic order, or give one to a crystal that really has none."], "caution": "The crystal's structure or ground state is in some doubt; see the notes after the results.", "structure": {"cell": {"a": 5.188, "b": 8.374, "c": 5.227, "beta": 109.96}, "sites": [["Li", "2a", 0, 0.0024, 0], ["Li", "2a", 0, 0.3342, 0], ["Li", "2a", 0, 0.6633, 0], ["Li", "2b", 0, 0.5, 0.5], ["Os", "2b", 0, 0.1494, 0.5], ["Tc", "2b", 0, 0.8493, 0.5], ["O", "4c", 0.2455, 0.4997, 0.2349], ["O", "4c", 0.2479, 0.3249, 0.7224], ["O", "4c", 0.2467, 0.6716, 0.7242]], "relaxed_in": "r²SCAN", "starting_structure": "a calculated one from the Open Quantum Materials Database"}, "ground_state": {"method": "r²SCAN", "program": "dft", "energy_above_hull_meV_per_atom": 38, "magnetic_order": "antiferromagnetic"}, "notes_on_the_results": {"notes": ["The anisotropy is not settled, since second variation couldn't be solved, and self-consistent runs alone aren't made for an order of so low a symmetry. The finest k-mesh has 84 points, with a smearing of 0.05 eV.", "The remaining notes are on the crystal's structure and ground state.", "In its magnetic order, a distortion strains the crystal by up to 0.3% and shifts atoms by up to 0.04 Å, which is averaged out in the structure that is given.", "Without a U, the gap in r²SCAN of a compound with moments on an open d shell can be several times too narrow."]}, "run_times": {"this_calculation": ["r²SCAN single point with force-theorem magnetic anisotropy, stopped by an error (24 atoms, 84 k-points, spin-polarised): 2.5 min on 16 vCPUs (Intel Xeon).", "r²SCAN single point (24 atoms, 84 k-points, spin-polarised): 46 s on 16 vCPUs (Intel Xeon).", "pymatgen, Ewald sums of magnetic dipoles: 1 s on 4 vCPUs (AMD EPYC).", "Together these used 53 vCPU-minutes."]}}